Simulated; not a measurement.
{"formula": "NaTlPu2Cl8", "space_group": "P2/m", "property": "band gap", "method": {"name": "HSE06, without phonons or spin–orbit coupling", "program": "dft", "known_error": "We have no test on such magnets, and in our tests on four magnetic dioxides of actinides HSE06 missed the measured gap by 0.3 eV on average."}, "notes": ["HSE06's band edges were sought on its k-mesh, at points where the ground state's bands lie at or near their edges, and where its own levels pointed to a narrower gap. So a place that symmetry doesn't fix is usually taken from those bands, and is only rough.", "Spin–orbit coupling, which is left out, splits a partly filled f shell, and may change this gap markedly.", "Coordinates of k are in the reciprocal axes of the conventional cell.", "The remaining notes are on the crystal's structure and ground state.", "A partly filled 5f shell has several states in r²SCAN, and a calculation can end in one that is up to 0.1 eV per atom above the lowest, with another gap and another ranking of the magnetic orders.", "r²SCAN puts the filled 5f levels of plutonium too high and the empty ones too low, so the real gap may be much wider than r²SCAN's, as it was by 1.5 to 2 eV in our tests of three dioxides.", "r²SCAN+rVV10 can choose the wrong magnetic order, or give one to a crystal that really has none."], "caution": "The crystal's structure or ground state is in some doubt; see the notes after the results.", "structure": {"cell": {"a": 6.652, "b": 8.649, "c": 6.32, "beta": 93.87}, "sites": [["Na", "1a", 0, 0, 0], ["Tl", "1b", 0, 0.5, 0], ["Pu", "2l", 0.5, 0.244, 0.5], ["Cl", "2m", 0.2716, 0, 0.6379], ["Cl", "2n", 0.2736, 0.5, 0.6085], ["Cl", "4o", 0.2675, 0.2251, 0.1417]], "relaxed_in": "r²SCAN+rVV10", "starting_structure": "a calculated one from the Alexandria database"}, "values": {"band_gap_eV": 3.38, "gap_type": "indirect", "valence_top_at": "near k = (0.11, 0.5, −0.06)", "conduction_bottom_at": "zone-boundary point k = (0.5, 0, 0)", "least_direct_gap_eV": 3.41, "least_direct_gap_at": "near k = (0.11, 0.5, −0.06)", "band_gap_with_spin_orbit_eV": null}, "ground_state": {"method": "r²SCAN+rVV10", "program": "dft", "energy_above_hull_meV_per_atom": 92, "band_gap_eV": 1.09, "band_gap_with_spin_orbit_eV": 0.91, "magnetic_order": "antiferromagnetic"}, "notes_on_the_results": {"notes": ["HSE06 with spin–orbit coupling isn't set up here for magnets. The change that the coupling makes in r²SCAN+rVV10 would leave a gap of 3.20 eV, but what it does to this partly filled shell there needn't hold in HSE06.", "The remaining notes are on the crystal's structure and ground state.", "The ground state's moments on plutonium are the spins alone, without the orbital moments that spin–orbit coupling brings. The real moments on plutonium, and their order, may be quite different, or they may vanish."]}, "run_times": {"this_property": ["HSE06 single point with band energies, 2 runs (12 atoms, 24 k-points, bands at 6 k-points, spin-polarised): 3.8 to 5.5 min each on 16 vCPUs.", "PBEsol+U single point, 2 runs (12 atoms, 8 k-points, spin-polarised): 18 to 27 s each on 4 vCPUs (Intel Xeon).", "PBEsol+U search for the lowest filling of the orbitals (12 atoms, 8 k-points, spin-polarised, light settings): 37 s on 4 vCPUs (Intel Xeon).", "Together these used 2.6 vCPU-hours."]}}